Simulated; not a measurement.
{"formula": "LiZnN", "space_group": "F-43m", "property": "relaxed structure and ground state", "method": {"name": "vdW-DF3-opt2", "program": "VASP 6.6.1", "in_general": "The crystal is relaxed with density functional theory in VASP, a plane-wave PAW code, using vdW-DF3-opt2, a nonlocal van der Waals functional, with spin. DFT starts from a learned potential's guess (PET-MAD or PET-OMat) where that lies near the starting structure, and from the starting structure too where the guess goes far. A few collinear magnetic orders are tried wherever a moment survives, and the relaxation keeps the starting symmetry unless such an order lowers it. All this is at 0 K, for perfectly ordered crystals, without zero-point energy, spin–orbit coupling or a Hubbard U. VASP gives the energies, forces and stresses, and our own optimiser moves the atoms and the cell, with the stress corrected for the finite cutoff."}, "structure": {"cell": {"a": 4.881}, "sites": [["Li", "4a", 0, 0, 0], ["Zn", "4b", 0.5, 0.5, 0.5], ["N", "4c", 0.25, 0.25, 0.25]], "relaxed_in": "vdW-DF3-opt2", "starting_structure": "a measured one from the Crystallography Open Database", "before_relaxation": {"space_group": "F-43m", "cell": {"a": 4.877}, "sites": [["Li", "4a", 0, 0, 0], ["Zn", "4b", 0.5, 0.5, 0.5], ["N", "4c", 0.25, 0.25, 0.25]]}}, "values": {"volume_Å3_per_atom": 9.69, "density_g_per_cm3": 4.93, "formation_energy_eV_per_atom": -0.396, "band_gap_eV": 0.66, "least_direct_gap_eV": 0.66, "magnetic_order": "none"}, "measured": ["Measured at an unlisted temperature: a = 4.877 Å (Juza and Hund, Naturwissenschaften 33, 121, 1946; COD 1528616). Cells that old were often given in kX units, and so may be 0.2% too short. The relaxed volume is 0.2% larger."], "notes_on_the_results": {"notes": ["Relaxed LiZnN: space group F-43m, 3 atoms in the primitive cell, 9.69 Å³ per atom, 4.93 g/cm³", "Neighbours: Li has 4 N at 2.11 Å and 6 Zn at 2.44 Å [LiN₄ tetrahedron]. Zn has 4 N at 2.11 Å and 6 Li at 2.44 Å [ZnN₄ tetrahedron]. N has 4 Li at 2.11 Å and 4 Zn at 2.11 Å [NLi₄Zn₄ cube]. The shortest Li–Li distance is 3.45 Å and Zn–Zn 3.45 Å.", "Formation energy: −0.396 eV per atom, from bcc Li (space group Im-3m), hcp Zn (space group P6_3/mmc) and N₂ molecules.", "Magnetism: no moments survive from a start with parallel spins.", "Band gap (vdW-DF3-opt2): 0.66 eV, direct, at Γ."]}, "run_times": {"this_calculation": ["VASP, vdW-DF3-opt2 single point, 3 runs (3 atoms): from 6 s (9×9×9 k-mesh) to 14 s (6×6×6 k-mesh, spin-polarised, light settings) on 16 vCPUs, summing to 31 s.", "The learned potential PET-OMat, finite-difference Hessian to precondition DFT's relaxation (3 atoms): 9 s on 4 vCPUs (Intel Xeon).", "VASP, vdW-DF3-opt2 relaxation (3 atoms, 7×7×7 k-mesh, 3 steps): 20 s on 16 vCPUs (AMD EPYC).", "VASP, vdW-DF3-opt2 single point with band energies (3 atoms, 9×9×9 k-mesh, bands at 147 k-points): 18 s on 16 vCPUs (AMD EPYC).", "Together these used 19 vCPU-minutes."]}}